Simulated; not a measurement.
{"formula": "TiCo4In", "space_group": "F-43m", "property": "relaxed structure and formation energy", "method": {"name": "r²SCAN", "program": "dft", "known_error": "On magnetic metals in our tests, it missed measured formation enthalpies by 0.08 eV per atom and volumes by 2% on average. Its competing phases and elements may have used any of our builds. Put on one zero, their energies agreed within 0.13 meV per atom in nine of ten, but about one magnetic run in fifty ended in another state."}, "notes": ["A learned potential took the relaxation's first steps, and DFT finished it. No distortion of lower symmetry was looked for, except any that an order of spins or orbitals brings, so the crystal may be unstable against one.", "The hull is built from a list of measured and predicted phases of these elements, in the same method. Most of those were relaxed by a learned potential and then loosely by DFT, which in a few left the potential's cell as it was.", "In our tests the cohesive energies of 22 transition metals missed by 0.4 eV per atom on average, and a compound carries its elements' errors in proportion.", "The states at the Fermi level are averaged over about 0.1 eV.", "The formation energy is relative to ω-Ti (lower in r²SCAN than its usual form), ferromagnetic fcc Co (lower in r²SCAN than its usual form) and tetragonal In.", "Our list of phases has no other structure of this formula, so none was compared.", "r²SCAN puts the magnetic metals Cr, Fe and Co too low in energy beside many of their compounds, so one that has been made can seem unstable, most of all where that element is among its competing phases. In our tests, the formation energies of CoSb, Co₂P, Zr₂Co, HfCo₂, FeGe, FeSi and Cr₃Si lay about 0.1 to 0.2 eV per atom above measured ones, but those of Pt's alloys with Cr or Fe (CrPt₃, FePt, FePt₃ and Fe₃Pt) lay about as far below.", "r²SCAN can give a metal moments that are too large, or that the real one lacks, and can choose the wrong order."], "structure": {"cell": {"a": 6.814}, "sites": [["Ti", "4a", 0, 0, 0], ["Co", "16e", 0.6259, 0.6259, 0.6259], ["In", "4c", 0.25, 0.25, 0.25]], "relaxed_in": "r²SCAN", "before_relaxation": {"source": "a calculated one from the Alexandria database", "space_group": "F-43m", "cell": {"a": 6.776}, "sites": [["Ti", "4a", 0, 0, 0], ["Co", "16e", 0.625, 0.625, 0.625], ["In", "4c", 0.25, 0.25, 0.25]]}}, "values": {"formation_energy_eV_per_atom": -0.117, "energy_above_hull_meV_per_atom": 61, "cohesive_energy_eV_per_atom": 4.45, "band_gap_eV": 0.0, "states_at_fermi_level_per_eV_per_atom": 1.35, "unenhanced_sommerfeld_coefficient_mJ_per_K2_per_mol_of_atoms": 3.19, "density_g_per_cm3": 8.36, "volume_Å3_per_atom": 13.18, "magnetic_order": "ferrimagnetic", "kind_of_order_is_decided_in_this_method": true, "net_moment_μB_per_formula_unit": 6.22, "dimensions_of_bonding": 3, "is_polar": false, "nearest_neighbours_Å": {"Co–Co": 2.39, "Ti–Co": 2.82, "Co–In": 2.83}, "neighbours": {"Ti": "12 Co at 2.82 Å and 4 In at 2.95 Å", "Co": "6 Co (3 at 2.39 and 3 at 2.43 Å), 3 Ti at 2.82 Å and 3 In at 2.83 Å [icosahedron]", "In": "12 Co at 2.83 Å and 4 Ti at 2.95 Å"}, "lowest_mixture_of_other_formulas": [{"formula": "Co2TiIn", "space_group": "Fm-3m", "share_of_atoms": 0.667, "formation_energy_eV_per_atom": -0.266, "structure_is_from": "the Materials Project"}, {"formula": "Co", "share_of_atoms": 0.333}], "energy_above_that_mixture_meV_per_atom": 61}, "run_times": {"relaxation_and_ground_state": ["The learned potential PET-OMat, first guess at the structure, which DFT may not use (6 atoms): 10 s on 4 vCPUs (AMD EPYC).", "r²SCAN single point (6 atoms, 5×5×5 k-mesh, spin-polarised): 13 s on 4 vCPUs (AMD EPYC).", "r²SCAN relaxation (6 atoms, 8×8×8 k-mesh, spin-polarised, 6 steps): 18 s on 4 vCPUs (AMD EPYC).", "r²SCAN relaxation, 3 runs (spin-polarised): from 10 s (6 atoms, 8×8×8 k-mesh, 2 steps) to 23 s (12 atoms, 256 k-points, 6 steps) on 16 vCPUs (AMD EPYC), summing to 55 s.", "r²SCAN single point, 13 runs: from 5 s (6 atoms, 432 k-points, light settings) to 21 s (6 atoms, 432 k-points, spin-polarised, light settings) on 4 vCPUs (AMD EPYC), summing to 3.0 min.", "r²SCAN single point, 2 runs (12 atoms, spin-polarised): 11 s (216 k-points, light settings) and 15 s (500 k-points) on 16 vCPUs (AMD EPYC).", "r²SCAN single point with band energies (6 atoms, 10×10×10 k-mesh, bands at 108 k-points, spin-polarised): 26 s on 4 vCPUs (AMD EPYC).", "Together these used 38 vCPU-minutes."]}}